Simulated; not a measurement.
{"formula": "Ca6Mg23", "space_group": "Fm-3m", "property": "Bader charges", "method": {"name": "r²SCAN, with Bader's analysis of the density", "program": "our DFT code", "known_error": "In our tests on over 100 crystals, our DFT code's and VASP's mean charges of an element differed by 0.01 e in the median, and by about 0.3 e at most, in perchlorates, where our DFT code's match a calculation with all the electrons."}, "notes": ["Sites are numbered by element in the order of the structure's list, and are given only where an element's atoms differ by 0.05 e or more.", "A Bader charge is not an oxidation state: in a salt it's usually smaller, and in an alloy it also counts how the atoms share the space.", "Our own script averages the atoms' charges, and gives any maximum of the density on a bond between two like atoms of a non-metal or metalloid to those atoms.", "Electrons between the atoms, as in an electride, count as an atom's unless the density has a maximum there."], "structure": {"cell": {"a": 14.551}, "sites": [["Ca", "24e", 0.2968, 0, 0], ["Mg", "4a", 0, 0, 0], ["Mg", "24d", 0, 0.25, 0.25], ["Mg", "32f", 0.1209, 0.1209, 0.1209], ["Mg", "32f", 0.3277, 0.3277, 0.3277]], "relaxed_in": "r²SCAN", "starting_structure": "a calculated one from the Alexandria database"}, "values": {"mean_charges_e": {"Ca": 1.26, "Mg": -0.33}, "charges_of_unlike_sites_e": {"Mg1": -1.01, "Mg2": -1.67, "Mg3": 0.46, "Mg4": -0.02}, "mean_basin_volumes_Å3": {"Ca": 19.3, "Mg": 28.4}}, "ground_state": {"method": "r²SCAN", "program": "our DFT code", "energy_above_hull_meV_per_atom": 6, "magnetic_order": "none"}, "run_times": {"this_property": ["Our DFT code, r²SCAN single point with Bader charges (29 atoms, 5×5×5 k-mesh): 19 s on 16 vCPUs (AMD EPYC)."]}}